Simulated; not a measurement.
{"formula": "Fe3TiSn2(PO4)6", "space_group": "R3", "property": "electric field gradients and quadrupole couplings", "method": {"name": "r²SCAN+U (U = 2.5 eV on Fe and 1.4 eV on Ti)", "program": "dft", "known_error": "In our tests on 74 crystals, none a known magnet or with a U, 83 quadrupole couplings lay typically 10% from the measured ones, but small ones can be far off, and in four salts with nearly degenerate d orbitals Fe's Mössbauer splittings were mostly 1.6 to 3 times too large."}, "notes": ["The gradients are for atoms at rest. Vzz is the tensor's principal value of largest size. A coupling is the size of eQVzz/h, for the isotope's tabulated quadrupole moment Q (Stone, IAEA, INDC(NDS)-0833, 2021). A site's number counts its element's sites in the structure's order.", "Spin–orbit coupling is left out, which can move the gradients at and beside Sn. In our tests it moved some heavy elements' by next to nothing, and Bi's in Bi₂Se₃ by over half.", "The gradients are those of the magnetic state, whose order, uneven filling of the orbitals or slight distortion can give a site a gradient or an asymmetry that the structure's symmetry forbids. Where it makes a site's atoms differ, the largest is given. An NQR line leaves out the hyperfine field of that order, which would split it.", "The remaining notes are on the crystal's structure and ground state.", "In our tests on oxides, the gap in r²SCAN with a U missed measured ones by 0.5 eV on average, and was about as often too wide as too narrow.", "r²SCAN+U can choose the wrong magnetic order, or give one to a crystal that really has none."], "caution": "Some of these results are doubtful; see the notes after them.", "values": {"sites": {"Fe1": {"Vzz_1e21_V_per_m2": 2.34, "asymmetry": 0.0}, "Fe2": {"Vzz_1e21_V_per_m2": 0.54, "asymmetry": 0.0}, "Fe3": {"Vzz_1e21_V_per_m2": 0.95, "asymmetry": 0.0}, "Ti": {"Vzz_1e21_V_per_m2": 0.4, "asymmetry": 0.0, "Vzz_axis": "along c", "isotope": "49Ti", "quadrupole_coupling_size_MHz": 2.41, "highest_NQR_line_MHz": 0.516}, "Sn1": {"Vzz_1e21_V_per_m2": -10.6, "asymmetry": 0.0}, "Sn2": {"Vzz_1e21_V_per_m2": -17.4, "asymmetry": 0.0}, "P1": {"Vzz_1e21_V_per_m2": -0.93, "asymmetry": 0.89}, "P2": {"Vzz_1e21_V_per_m2": 1.19, "asymmetry": 0.34}, "O1": {"Vzz_1e21_V_per_m2": 10.1, "asymmetry": 0.2, "isotope": "17O", "quadrupole_coupling_size_MHz": 6.28, "highest_NQR_line_MHz": 1.87}, "O2": {"Vzz_1e21_V_per_m2": 9.3, "asymmetry": 0.17, "isotope": "17O", "quadrupole_coupling_size_MHz": 5.75, "highest_NQR_line_MHz": 1.72}, "O3": {"Vzz_1e21_V_per_m2": 9.43, "asymmetry": 0.26, "isotope": "17O", "quadrupole_coupling_size_MHz": 5.83, "highest_NQR_line_MHz": 1.73}, "O4": {"Vzz_1e21_V_per_m2": -9.42, "asymmetry": 0.84, "isotope": "17O", "quadrupole_coupling_size_MHz": 5.83, "highest_NQR_line_MHz": 1.58}, "O5": {"Vzz_1e21_V_per_m2": 10.4, "asymmetry": 0.2, "isotope": "17O", "quadrupole_coupling_size_MHz": 6.44, "highest_NQR_line_MHz": 1.92}, "O6": {"Vzz_1e21_V_per_m2": 9.6, "asymmetry": 0.11, "isotope": "17O", "quadrupole_coupling_size_MHz": 5.94, "highest_NQR_line_MHz": 1.78}, "O7": {"Vzz_1e21_V_per_m2": 9.65, "asymmetry": 0.66, "isotope": "17O", "quadrupole_coupling_size_MHz": 5.97, "highest_NQR_line_MHz": 1.67}, "O8": {"Vzz_1e21_V_per_m2": -9.46, "asymmetry": 0.85, "isotope": "17O", "quadrupole_coupling_size_MHz": 5.86, "highest_NQR_line_MHz": 1.59}}}, "structure": {"cell": {"a": 8.529, "c": 22.103}, "sites": [["Fe", "3a", 0, 0, 0], ["Fe", "3a", 0, 0, 0.197], ["Fe", "3a", 0, 0, 0.4968], ["Ti", "3a", 0, 0, 0.7015], ["Sn", "3a", 0, 0, 0.3489], ["Sn", "3a", 0, 0, 0.8607], ["P", "9b", 0.0449, 0.3756, 0.2642], ["P", "9b", 0.04, 0.662, 0.7617], ["O", "9b", -0.0006, 0.1989, 0.5385], ["O", "9b", 0.0524, 0.8351, 0.0404], ["O", "9b", 0.045, 0.8433, 0.7535], ["O", "9b", 0.0052, 0.1769, 0.2659], ["O", "9b", 0.1371, 0.6733, 0.8208], ["O", "9b", 0.1613, 0.4672, 0.3195], ["O", "9b", 0.1789, 0.4699, 0.6013], ["O", "9b", 0.1561, 0.6597, 0.0965]], "relaxed_in": "r²SCAN+U (U = 2.5 eV on Fe and 1.4 eV on Ti)", "starting_structure": "a calculated one from the Materials Project"}, "ground_state": {"method": "r²SCAN+U", "program": "dft", "energy_above_hull_meV_per_atom": 79, "magnetic_order": "antiferromagnetic"}, "notes_on_the_results": {"notes": ["Where the asymmetry is near 1, Vzz's sign and axis say little."]}, "run_times": {"this_property": ["r²SCAN+U single point with electric field gradients (72 atoms, 49 k-points, spin-polarised): 86 s on 16 vCPUs (AMD EPYC)."]}}